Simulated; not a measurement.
{"material": "amorphous SiO₂/largely crystalline HfO₂ with an oxide layer of 50% Gd and 50% Ho", "family": "dipole layers between amorphous silica and largely crystalline hafnia", "design": {"dopant": "Ho", "codopant": "Gd", "share": 50}, "added_cations_1e14_per_cm2": {"Gd": 3.63, "Ho": 3.63}, "method": "Learned potentials made this structure. NEP89 quenched the two films, and PET-MAD relaxed them, and then, with every mass set to 25 u, melted the middle of the stack at 5000 K, held it at 3200 K for 4.5 ps, cooled it to 1400 K in 9 ps and then to 100 K, and relaxed it. r²SCAN in VASP at 420 eV (PAW, Γ point, dipole correction) then relaxed it for up to 12 steps, towards 0.12 eV/Å. Atoms tagged 0 stayed where the potentials put them, and those tagged 2 moved as one body. A threshold shift is the vacuum step of a blank, which is the same stack with a layer of HfO₂, less this stack's. The learned potential is poor for open 4f shells, so it melted Y in place of Gd, and only the DFT relaxation tells the two apart. There Gd is trivalent, with its 4f electrons held in the core, so their levels are left out of the gap. The learned potential is poor for open 4f shells, so it melted Y in place of Ho, and only the DFT relaxation tells the two apart. There Ho is trivalent, with its 4f electrons held in the core, so their levels are left out of the gap. Our DFT code has no PAW file of Eu, Gd or Yb with 4f in the core, so VASP calculated these cells. The undoped ones are our DFT code's.", "check_against_measurements": "This method missed its check: for six elements, differences between mean shifts were 0.32 V off, where 0.25 was allowed and predicting no change gives 0.44. That supports a large change's direction, and not its size. The other quantities are unchecked. Measured with Gd alone, in other stacks: about −0.35 V from a cap of unknown dose, though +0.11 V without the gate's silicon overlayer (Caraveo-Frescas et al., Applied Physics Letters, 2012). No measured shift was compared for Ho.", "limits": "There is no silicon channel, gate metal or fixed charge, and the layer was put at the interface by hand. The potentials have no explicit long-range electrostatics. PET-MAD's energies favour large dipoles more than r²SCAN's do, so it probably exaggerates differences between layers. The slab's free faces can set its gap. The melt's height is fixed by an assumed volume for each oxide, which the added thickness mostly repeats.", "note": "This is one small glass. Its step scatters from glass to glass by 0.6 to 1.2 V, depending on the layer, so only the mean of many is a prediction. A state's shares are of its weight inside VASP's PAW spheres, and another division would give other shares.", "caution": "Some of these results are doubtful; see the notes after them.", "zero_of_the_shifts": "The blank only adds HfO₂ to HfO₂, which should shift nothing, yet its vacuum step lies 0.26 ± 0.05 V from that of the stack with no layer, for an unknown cause. So the zero of these shifts is unsure by about that much, and those from the blank were mostly more negative than the measured ones.", "threshold_shift_of_all_cells_V": {"mean": -0.358, "standard_error": 0.07, "cells": 127, "mean_from_the_stack_with_no_layer": -0.099}, "r2SCAN": {"vacuum_step_hafnia_less_silica_eV": -2.321, "slab_gap_eV": 3.853, "highest_filled_state_shares": {"O": 0.9, "Si": 0.0, "Hf": 0.0, "Gd": 0.0, "Ho": 0.09}, "lowest_empty_state_shares": {"O": 0.15, "Si": 0.0, "Hf": 0.85, "Gd": 0.0, "Ho": 0.0}, "threshold_shift_V": 0.497, "largest_force_left_eV_per_angstrom": 0.581, "dopants": {"Gd": {"effective_coordination_number": 5.71, "oxygen_bond_angstrom": 2.28, "share_of_its_oxygens_on_Si": 0.48, "share_of_its_oxygens_on_Hf": 0.65}, "Ho": {"effective_coordination_number": 4.96, "oxygen_bond_angstrom": 2.204, "share_of_its_oxygens_on_Si": 0.53, "share_of_its_oxygens_on_Hf": 0.53}}, "Si_O_Si_bridges": 42, "oxygens_on_one_Si": 13, "O_O_bonds": 0}, "structure_from_the_learned_potentials": {"cell_angstrom": [10.5, 10.5, 29.0], "elements": "O Si O O O O O O Si Si O O O Si O O O Si O O Si O O O Si Si O Si Si Si Si O O O O O O Si Si O Si O Si O O O O O Si Si O O O Si O O O Si O O Si O Si O O Si Si O O O O O Hf O O O Hf O O O O O O O O O Hf O Hf O O O O O O O Hf O O O O O Hf O Hf O O O Hf O Hf Hf Hf O O O Hf O Hf Hf O O O Hf Hf O Hf O Hf O O Hf O O O Hf O Hf Hf Hf O Hf O O Gd O O O O O Ho Ho O O O O Gd O O Ho Ho O Gd Gd", "tags": "11000011000111110101000110110001100010001001010111000100100101010110100021211122221122221212212211122111121222221212111121122122212211111212211111111111111111111111", "positions_angstrom": [[5.122, 4.391, 12.257], [0.653, 1.311, 9.221], [7.84, 9.416, 5.589], [8.157, 5.403, 7.378], [1.144, 0.239, 5.836], [3.814, 4.537, 5.576], [7.672, 8.922, 9.788], [6.776, 0.848, 9.627], [5.002, 1.686, 6.111], [2.759, 5.348, 6.539], [5.724, 2.92, 5.365], [5.713, 6.997, 12.01], [4.776, 8.931, 13.34], [5.713, 8.634, 12.038], [8.855, 0.884, 15.062], [6.384, 1.91, 12.478], [7.448, 3.324, 8.887], [8.928, 5.612, 11.234], [1.737, 1.59, 7.958], [1.439, 9.119, 12.405], [8.158, 5.497, 5.751], [0.932, 2.723, 5.638], [3.029, 6.828, 5.957], [9.234, 5.158, 9.686], [8.693, 8.641, 11.026], [9.995, 9.21, 8.641], [10.043, 8.447, 10.041], [3.084, 2.403, 14.089], [6.322, 9.556, 6.155], [4.019, 7.942, 6.573], [8.679, 4.283, 8.429], [5.327, 5.624, 9.895], [10.083, 5.071, 12.196], [1.177, 5.092, 6.438], [6.14, 9.698, 7.773], [0.122, 8.522, 5.593], [9.429, 9.987, 11.719], [4.744, 5.787, 8.435], [5.435, 4.437, 5.82], [9.903, 0.354, 8.691], [8.804, 2.546, 15.088], [5.652, 0.36, 5.495], [0.051, 3.935, 6.216], [7.606, 3.106, 16.033], [9.838, 3.474, 7.61], [5.178, 2.741, 10.241], [8.956, 8.503, 7.629], [1.273, 0.398, 10.48], [0.584, 10.306, 11.831], [6.205, 2.26, 9.053], [4.578, 7.365, 8.009], [5.369, 8.294, 5.741], [9.338, 4.465, 5.262], [5.921, 5.525, 11.404], [8.583, 6.984, 5.351], [2.973, 9.179, 6.482], [0.179, 2.603, 10.047], [1.333, 9.26, 6.439], [5.412, 1.902, 7.656], [3.822, 2.241, 12.649], [9.041, 8.372, 6.007], [5.293, 9.28, 10.545], [1.845, 1.586, 6.338], [8.673, 7.159, 11.634], [5.596, 4.886, 7.382], [5.181, 2.774, 11.895], [6.384, 9.787, 9.392], [3.397, 1.702, 5.928], [7.244, 9.183, 12.302], [3.217, 5.222, 8.121], [0.969, 8.95, 7.996], [6.674, 5.241, 5.121], [6.55, 7.784, 23.452], [1.353, 9.663, 19.45], [0.006, 6.046, 23.826], [1.565, 5.959, 19.689], [0.401, 7.724, 16.256], [9.388, 2.575, 20.234], [2.448, 9.542, 23.873], [5.253, 9.533, 23.822], [2.767, 4.286, 22.049], [0.047, 4.298, 21.863], [4.033, 0.768, 18.128], [7.023, 9.298, 16.83], [2.449, 6.036, 23.867], [8.023, 0.788, 22.062], [6.549, 0.785, 23.449], [7.695, 9.538, 23.879], [0.258, 4.362, 19.736], [0.054, 0.789, 21.866], [4.067, 9.524, 20.235], [10.499, 2.549, 23.817], [2.772, 0.787, 22.058], [3.467, 9.165, 16.083], [5.304, 7.779, 21.864], [8.025, 7.792, 22.068], [2.862, 9.618, 17.919], [4.096, 2.554, 20.265], [6.492, 2.272, 19.418], [5.296, 4.284, 21.856], [2.443, 2.541, 23.868], [2.456, 0.927, 14.495], [5.158, 0.8, 19.785], [9.526, 6.131, 20.216], [0.112, 0.786, 19.706], [0.055, 7.803, 21.873], [4.207, 6.112, 16.373], [8.019, 4.293, 22.056], [3.887, 6.036, 22.339], [7.69, 2.538, 23.868], [9.137, 6.042, 22.352], [1.299, 4.29, 23.446], [3.136, 6.019, 18.076], [5.302, 0.78, 21.861], [4.318, 7.984, 18.183], [5.252, 6.029, 23.818], [5.47, 7.957, 19.798], [6.56, 9.8, 19.673], [0.333, 7.734, 19.727], [8.26, 6.078, 17.683], [5.248, 2.537, 23.815], [7.165, 7.39, 18.899], [6.863, 4.616, 18.356], [1.305, 7.792, 23.456], [1.3, 0.79, 23.451], [4.479, 6.018, 19.98], [3.888, 9.537, 22.344], [7.695, 6.035, 23.877], [9.132, 2.542, 22.343], [4.256, 4.11, 18.105], [0.005, 9.55, 23.837], [3.883, 2.538, 22.338], [9.18, 0.638, 18.266], [10.3, 2.784, 15.798], [9.423, 9.428, 20.244], [0.554, 0.798, 15.238], [1.645, 6.894, 14.995], [6.545, 4.286, 23.444], [8.087, 9.368, 18.436], [9.141, 9.542, 22.357], [2.773, 7.789, 22.061], [5.43, 4.064, 19.727], [1.235, 2.519, 19.278], [9.727, 6.133, 16.098], [8.031, 0.716, 12.961], [0.286, 0.989, 12.986], [9.518, 4.466, 18.191], [1.516, 0.62, 17.081], [1.704, 7.687, 17.83], [3.884, 2.989, 15.404], [0.276, 3.1, 12.122], [2.694, 8.884, 14.04], [1.844, 4.652, 17.242], [8.865, 2.922, 13.528], [7.433, 4.986, 11.465], [1.795, 3.404, 13.812], [2.697, 2.534, 17.596], [6.917, 6.24, 16.224], [0.392, 9.359, 15.166], [5.602, 4.435, 16.26], [5.44, 8.015, 16.126], [9.578, 7.901, 18.028], [0.885, 4.821, 15.283], [8.253, 2.694, 18.238]]}, "structure_after_r2SCAN": {"cell_angstrom": [10.5, 10.5, 29.0], "elements": "O Si O O O O O O Si Si O O O Si O O O Si O O Si O O O Si Si O Si Si Si Si O O O O O O Si Si O Si O Si O O O O O Si Si O O O Si O O O Si O O Si O Si O O Si Si O O O O O Hf O O O Hf O O O O O O O O O Hf O Hf O O O O O O O Hf O O O O O Hf O Hf O O O Hf O Hf Hf Hf O O O Hf O Hf Hf O O O Hf Hf O Hf O Hf O O Hf O O O Hf O Hf Hf Hf O Hf O O Gd O O O O O Ho Ho O O O O Gd O O Ho Ho O Gd Gd", "tags": "11000011000111110101000110110001100010001001010111000100100101010110100021211122221122221212212211122111121222221212111121122122212211111212211111111111111111111111", "positions_angstrom": [[5.098, 4.337, 12.209], [0.615, 1.368, 9.154], [7.84, 9.416, 5.589], [8.157, 5.403, 7.378], [1.144, 0.239, 5.836], [3.814, 4.537, 5.576], [7.802, 9.029, 9.758], [6.778, 0.87, 9.64], [5.002, 1.686, 6.111], [2.759, 5.348, 6.539], [5.724, 2.92, 5.365], [5.625, 6.958, 12.026], [5.031, 9.069, 13.259], [5.821, 8.575, 11.93], [8.69, 1.409, 14.871], [6.093, 1.753, 12.504], [7.448, 3.324, 8.887], [8.909, 5.634, 11.255], [1.737, 1.59, 7.958], [1.574, 9.303, 12.252], [8.158, 5.497, 5.751], [0.932, 2.723, 5.638], [3.029, 6.828, 5.957], [9.232, 5.127, 9.734], [8.778, 8.713, 11.048], [9.995, 9.21, 8.641], [10.125, 8.524, 10.076], [2.989, 3.067, 13.721], [6.322, 9.556, 6.155], [4.019, 7.942, 6.573], [8.679, 4.283, 8.429], [5.341, 5.62, 9.884], [10.031, 5.135, 12.318], [1.177, 5.092, 6.438], [6.14, 9.698, 7.773], [0.122, 8.522, 5.593], [9.495, 10.066, 11.808], [4.744, 5.787, 8.435], [5.435, 4.437, 5.82], [9.903, 0.354, 8.691], [8.668, 2.993, 14.382], [5.652, 0.36, 5.495], [0.051, 3.935, 6.216], [7.536, 3.783, 15.207], [9.838, 3.474, 7.61], [5.142, 2.75, 10.171], [8.956, 8.503, 7.629], [1.246, 0.614, 10.479], [0.63, 10.481, 11.841], [6.207, 2.268, 9.03], [4.578, 7.365, 8.009], [5.369, 8.294, 5.741], [9.338, 4.465, 5.262], [5.886, 5.492, 11.392], [8.583, 6.984, 5.351], [2.973, 9.179, 6.482], [0.099, 2.72, 9.829], [1.333, 9.26, 6.439], [5.412, 1.902, 7.656], [3.569, 2.26, 12.408], [9.041, 8.372, 6.007], [5.376, 9.205, 10.471], [1.845, 1.586, 6.338], [8.753, 7.191, 11.578], [5.596, 4.886, 7.382], [5.033, 2.718, 11.805], [6.458, 9.807, 9.355], [3.397, 1.702, 5.928], [7.36, 9.067, 12.181], [3.217, 5.222, 8.121], [0.969, 8.95, 7.996], [6.674, 5.241, 5.121], [6.692, 8.267, 22.684], [1.484, 10.012, 18.983], [0.148, 6.529, 23.057], [1.636, 6.395, 18.937], [0.323, 8.158, 15.701], [9.487, 3.022, 19.442], [2.59, 10.025, 23.105], [5.395, 10.016, 23.054], [2.908, 4.77, 21.281], [0.189, 4.781, 21.094], [4.107, 1.21, 17.41], [7.226, 9.825, 16.034], [2.59, 6.519, 23.098], [8.164, 1.271, 21.293], [6.69, 1.268, 22.681], [7.836, 10.021, 23.11], [0.328, 4.806, 18.981], [0.195, 1.272, 21.097], [4.161, 10.004, 19.464], [10.64, 3.032, 23.048], [2.914, 1.27, 21.289], [3.365, 9.737, 15.505], [5.445, 8.262, 21.096], [8.167, 8.275, 21.3], [2.943, 10.024, 17.443], [4.205, 3.051, 19.508], [6.532, 2.779, 18.588], [5.438, 4.767, 21.088], [2.584, 3.024, 23.099], [2.173, 2.119, 14.813], [5.258, 1.31, 19.023], [9.597, 6.598, 19.499], [0.292, 1.24, 18.867], [0.197, 8.286, 21.105], [4.156, 6.72, 15.541], [8.161, 4.776, 21.288], [4.028, 6.519, 21.571], [7.831, 3.021, 23.099], [9.279, 6.525, 21.584], [1.44, 4.773, 22.677], [3.091, 6.459, 17.21], [5.444, 1.263, 21.093], [4.39, 8.45, 17.471], [5.393, 6.512, 23.049], [5.546, 8.422, 19.063], [6.62, 10.302, 18.87], [0.439, 8.17, 19.036], [8.276, 6.56, 16.996], [5.389, 3.02, 23.046], [7.236, 7.919, 18.176], [6.9, 5.126, 17.623], [1.446, 8.275, 22.687], [1.441, 1.274, 22.682], [4.608, 6.518, 19.314], [4.03, 10.02, 21.576], [7.836, 6.518, 23.108], [9.274, 3.025, 21.574], [4.281, 4.708, 17.364], [0.146, 10.033, 23.068], [4.025, 3.021, 21.57], [9.312, 1.102, 17.45], [10.179, 3.321, 14.986], [9.497, 9.957, 19.478], [0.343, 1.237, 15.141], [1.597, 7.276, 14.491], [6.686, 4.769, 22.676], [8.189, 9.858, 17.725], [9.283, 10.025, 21.588], [2.915, 8.272, 21.292], [5.468, 4.588, 18.968], [1.368, 3.069, 18.629], [9.588, 6.668, 15.386], [7.813, 0.662, 12.965], [0.495, 1.206, 12.958], [9.563, 4.957, 17.451], [1.365, 1.004, 16.953], [1.73, 8.185, 17.19], [4.039, 3.714, 14.77], [0.208, 3.121, 11.842], [2.885, 8.737, 13.698], [1.822, 5.125, 16.466], [8.68, 2.819, 12.781], [7.413, 5.049, 11.517], [1.901, 4.078, 13.056], [2.783, 2.984, 16.84], [6.9, 6.829, 15.583], [0.178, 9.835, 14.808], [5.611, 5.052, 15.507], [5.558, 8.564, 15.516], [9.618, 8.326, 17.4], [0.658, 5.328, 14.415], [8.31, 3.171, 17.44]]}, "notes_on_the_results": {"known_limit": "Where our DFT code holds a lanthanide's 4f shell in the core, it uses pslibrary's PAW files with an added f projector. That projector was set by agreement with VASP, so a repeat in VASP isn't wholly independent. "}, "run_times": ["melt and quench of 2 cells with the learned potential PET-MAD, 64 runs (164 atoms): 2,110 to 5,670 s each on 4 vCPUs (AMD EPYC, Intel Xeon).", "r²SCAN relaxation in VASP, 128 runs (164 atoms): 1,532 to 10,243 s each on 16 vCPUs (AMD EPYC, Intel Xeon).", "HSE06 single point in VASP, 4 runs (164 atoms): 1,679 to 2,540 s each on 16 vCPUs (AMD EPYC, Intel Xeon)."]}